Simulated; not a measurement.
{"property": "adsorption energy beyond DFT", "adsorbate": "HBr", "adsorbate_name": "hydrogen bromide", "adsorbate_formula": "HBr", "surface": "bare Ru(0001)", "series": ["Adsorption of the hydrides of Ge, As, Se and Br on bare Ru(0001), changing the element", "Adsorption of the hydrogen halides on bare Ru(0001), changing the halogen", "Adsorption of HBr on the close-packed faces of bare metals, changing the metal", "Adsorption of HBr on the metals, nitrides and oxides that meet in selective deposition, changing the surface", "Adsorption of HBr on Ru(0001), changing how the surface is ended"], "definition": "The energy of the slab with one adsorbate, less those of the relaxed clean slab and the free adsorbate, so that a negative one means binding. It has no zero-point, thermal or spin–orbit term.", "slab": "The slab was cut from the bulk crystal, with 4 atomic layers. The lowest 2 are held at the bulk's places. Its cell has 64 Ru, and one adsorbate on one side, which is 0.99 per nm².", "structures": "A value beyond DFT is from single points on r²SCAN+rVV10's lattice and structures, and not at its own minimum. The structure with the adsorbate is the lowest found in which it stays whole, from poses that learned potentials proposed. Its Br is bonded to 1 Ru of the surface.", "methods": {"RPA": "Exact exchange and the RPA's correlation on PBEsol's orbitals, with PAW, cutoffs of 570 eV for the orbitals and 200 eV for the response, and the DFT code's own corrections for that cutoff and for the mesh. It takes the whole slab, without spin, in a cell 22 Å high, with a shifted 2×2 mesh, and the free adsorbate in a box. The slab has Fermi–Dirac smearing of 0.1 eV.", "the functionals": "Plane-wave PAW DFT, with a dipole correction and Gaussian smearing of 0.2 eV, extrapolated to none. r²SCAN+rVV10 relaxed the slabs at a cutoff of 570 eV with a shifted 2×2 mesh, and their energies are single points with a shifted 3×3 mesh. rev-vdW-DF2, vdW-DF2 and RPBE each relaxed the lowest structure and its references again, with no search of its own (so a looser form may be lower in it) and with the slab scaled to its own lattice, at 510 eV (570 for vdW-DF2). The free adsorbate is in a box, at Γ with 0.01 eV of smearing. The DFT code's cutoffs are the middle of a smooth edge, and its single points have its search for lower electronic states. The slab's runs have no spin."}, "known_errors": {"beyond DFT": "This sort of face and adsorbate is unchecked against measurements. Against 16 measured energies of NH₃ and small organic molecules on Cu, Ag, Au and Pt, RPA erred by 0.12 eV (18%) on average, and missed our marks for changes between like cases; r²SCAN+rVV10 erred by 0.22 eV (31%) in the same cases. In tests of convergence alone, a finer mesh or a higher response cutoff moved the RPA by 0.01 eV (1%) on average.", "the functionals": "Against 16 measured energies of NH₃ and small organic molecules on Cu, Ag, Au and Pt, r²SCAN+rVV10 failed our check. It missed them by 0.22 eV on average (31% of their mean), always binding too strongly, and changes between like cases by 0.22 eV (42%). The other methods' errors in the energies were 11% in rev-vdW-DF2, 34% in vdW-DF2 and 55% in RPBE (4 cases). None of those adsorbates had Br. Against the RPA on its own structures, on Cu, Ru, Mo and TiN, r²SCAN+rVV10 bound molecules more strongly by 0.42 eV on average (44%, in 38 cases), and atoms and radicals by 0.45 eV (12%, in 17). rev-vdW-DF2 did so by 21% and 13%. In 70 random cases, two searches that were at least as thorough as this one differed by over 0.05 eV in five (by up to 1.2 eV, or about 50%), and in a sixth only one of them found a minimum with the molecule whole. So a lower structure is missed in a few per cent or more. In 25 cases, 1.3 to 2 times the area moved the energy by 0.02 eV on average (1%), and 0.19 at most. On ten metallic faces two more held layers moved CO's and O's energies by 0.06 eV on average (2%), and by 0.13 at most."}, "notes": ["In r²SCAN+rVV10 the search also met a lower product of a reaction, so the whole adsorbate is at best metastable."], "adsorption_energy_eV": {"RPA": -0.36, "r²SCAN+rVV10": -0.59, "rev-vdW-DF2": -0.49, "vdW-DF2": -0.26, "RPBE": -0.01}, "agreement": "All the methods agree on the sign.", "structure": {"about": "In Å, from the slab's nearest atom, with z along the outward normal.", "cell_ang": [[10.788, 0.0, 0.0], [-5.394, 9.343, 0.0], [0.0, 0.0, 23.0]], "adsorbate": ["Br 0.08 0.04 2.63", "H -1.11 -0.71 2.94"], "nearest_atoms_of_the_slab": ["Ru 0.00 0.00 0.00", "Ru -1.36 -2.36 -0.05", "Ru -2.72 0.00 -0.05", "Ru 2.73 0.01 -0.05", "Ru 1.37 2.36 -0.05", "Ru 1.36 -2.36 -0.05", "Ru -1.36 2.36 -0.05", "Ru -4.03 -2.33 -0.04", "Ru 1.36 0.78 -2.09", "Ru 0.01 -1.56 -2.09"]}, "run_times": ["the RPA on PBEsol's orbitals, in the DFT code, 2 runs (64 to 66 atoms): 150 to 153 s each on one H200.", "the RPA on PBEsol's orbitals, for the free adsorbate, in the DFT code (2 atoms): 16 s on one H200."]}